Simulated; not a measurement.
{"fragment": "BHCl", "formula": "BHCl", "face": "Rh(211)", "about": "Part of a network of reactions for the thermal atomic layer deposition of Rh on itself. The slab was cut from the crystal at rev-vdW-DF2's lattice (a = 3.811 Å), and is 8.4 Å thick, with its lowest 50% of atoms held. It has (111) terraces three atoms wide, between (100) steps. In rev-vdW-DF2's tests of this slab with Cl, CO and an adatom, a finer k-mesh than the energies' moved an energy of adsorption by up to 0.02 eV (1.3%), a wider cell (where the site was the same) by 0.006 eV (0.4%), and more held layers by 0.03 eV (1.7%), where the percentages are of those energies' mean size. The clean slab has no moment in rev-vdW-DF2, but r²SCAN+rVV10 has a magnetic state that is 2 meV an atom lower, which isn't used.", "method": "Plane-wave PAW DFT. rev-vdW-DF2 made the structures and vibrations, from starts that learned potentials proposed, and r²SCAN+rVV10, optB88-vdW and RPBE are single points on those structures. optB88-vdW is close kin to rev-vdW-DF2, so their agreement shows little, and RPBE has no dispersion, so it binds large fragments too weakly. A star marks what is adsorbed. Each fragment is alone in its cell on a clean face, where a film that grows is crowded and rough. Energies are electronic, with no zero-point energy unless they say so. The slab is Rh72, with its lowest 36 atoms held, in a cell of 1.07 nm² by 25 Å, with a dipole correction. Its k-mesh is 2×2 shifted for structures and 3×3 for energies, which are extrapolated from a Gaussian smearing of 0.2 eV. Each energy had a search for lower electronic states. rev-vdW-DF2's also tested for a magnet, and the other methods have spin only where it found one. Free molecules and solids were relaxed in rev-vdW-DF2 too, in cells and meshes of their own, and each method has one cutoff for them and the slab. Atoms count as bonded within 1.22 times the sum of their covalent radii plus 0.1 Å, and hollows of different stacking aren't told apart. Wavenumbers are with the slab held still, so by the reduced mass the stretch of a bond to one of its atoms is too low, by up to about half where that atom is much the lighter.", "search": "The learned potential PET-MAD relaxed 40 starts, which were made by docking it at random sites. It then tried 16 changes to the lowest. Another learned potential relaxed 96 more starts. DFT relaxed 5 of the proposed structures.", "known_errors": ["Against 9 binding energies of H, O and small molecules on Ru, Rh and Ir, derived from measurements, the mean absolute error was 0.33 eV (29% of the mean size) in rev-vdW-DF2, 0.49 (43%) in r²SCAN+rVV10, 0.33 (29%) in optB88-vdW and 0.29 (25%) in RPBE. In rev-vdW-DF2, all of them were too strong. RPBE's error is mostly that of NH₃ and two alkanes, which it binds too weakly or not at all. In rev-vdW-DF2, 7 differences between them of over 0.2 eV (0.61 on average) were 25% off, and 100% had the right sign. So rev-vdW-DF2 missed our pass mark (0.2 eV and 25%, with differences under 50% off and 85% right in sign). Trends between faces are barely tested. No measured case had a halogen, a precursor or a large ligand, or was on Mo or a compound.", "A random 75 early fragments were searched again, about three times as hard and from another seed. In rev-vdW-DF2 that found a state over 0.1 eV lower (3% of a mean formation energy) in 6 of them, by at most 0.8 eV. The larger ones among them had had about 50 to 65 starts on PET-MAD, where later ones have 112."], "first_starts_that_became_something_else_on_PET-MAD": {"BCl* + H*": 33, "BH* + Cl*": 3}, "formation_energy_eV": {"reaction": "BH3(g) + HCl(g) → BHCl* + 1.5 H2(g)", "rev-vdW-DF2": -3.27, "r²SCAN+rVV10": -3.62, "optB88-vdW": -3.07, "RPBE": -2.36, "range": "1.26 eV, 41% of their mean size (0.55 eV without RPBE)", "signs": "agree"}, "in_rev-vdW-DF2": {"bonded": "B to 3 Rh; H to 1 Rh; Cl to 2 Rh", "bonds_to_the_slab_Å": {"B1–Rh(s)": [2.09, 2.09, 2.11], "H2–Rh(s)": [1.68], "Cl3–Rh(s)": [2.56, 2.56]}, "own_bonds_Å": {"B1–H2": 1.42, "B1–Cl3": 1.9}, "bader_charge_e": -0.04, "bader_charges_e": {"B1": 0.77, "H2": -0.25, "Cl3": -0.56}, "work_function_eV": {"clean": 5.15, "with_it": 4.99}, "d_band_centre_of_the_bonded_atoms_when_clean_eV": -1.76, "largest_move_of_a_slab_atom_Å": 0.15, "wavenumbers_cm-1": "94 123 199 351 424 455 623 1017 1729", "poses_and_their_eV_above_it_on_the_structures_mesh": [["B to 3 Rh; H to 1 Rh; Cl to 2 Rh", 0.0], ["B to 3 Rh; H to 1 Rh", 0.28], ["B to 2 Rh; Cl to 1 Rh", 0.64], ["B to 2 Rh; Cl to 1 Rh", 0.72]], "structure_Å": "B1 0.00 0.00 0.23; H2 0.78 0.95 0.94; Cl3 -0.76 -0.93 1.71; Rh(s) -1.25 0.63 -1.32; Rh(s) 0.87 -1.09 -1.32; Rh(s) 1.23 1.51 -0.58; Rh(s) -2.71 -1.11 0.05; Rh(s) -0.55 -2.87 0.05"}, "doubts": ["Some of these results are doubtful; see the notes after them."], "notes_on_the_results": {"doubts": ["In DFT 1 of its 5 starts didn't stay whole, and the lowest of those became BH* + Cl*, so this minimum may be a high and short-lived one, whose energy is no guide to how strongly the face binds it."]}, "run_times": ["a search for a fragment's poses with the learned potential PET-MAD (75 atoms): 425 s on 16 vCPUs (Intel Xeon).", "relaxations with a learned potential, and not DFT (75 atoms): 15 s on one shared H100.", "rev-vdW-DF2 relaxation of a slab, 6 runs (72 to 75 atoms): 34 to 196 s each on 16 vCPUs (AMD EPYC, Intel Xeon).", "rev-vdW-DF2 single point on a slab, with a search for lower electronic states, 3 runs (72 to 75 atoms): 25 to 498 s each on 16 vCPUs (AMD EPYC).", "r²SCAN+rVV10 single point on a slab, with a search for lower electronic states, 2 runs (72 to 75 atoms): 122 to 317 s each on 16 vCPUs (AMD EPYC, Intel Xeon).", "optB88-vdW single point on a slab, with a search for lower electronic states, 2 runs (72 to 75 atoms): 38 to 48 s each on 16 vCPUs (AMD EPYC).", "RPBE single point on a slab, with a search for lower electronic states, 2 runs (72 to 75 atoms): 29 to 46 s each on 16 vCPUs (AMD EPYC).", "rev-vdW-DF2 force constants of an adsorbate by finite differences in the DFT code (75 atoms): 926 s on 16 vCPUs (Intel Xeon)."]}